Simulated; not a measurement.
{"formula": "Mg2GeO4", "space_group": "Pnma", "property": "shifts of the vibrations at Γ with pressure", "method": {"name": "harmonic modes at Γ, from force constants by perturbation theory in r²SCAN, in cells with 2% less and more volume, with the shape and atoms relaxed", "program": "The DFT code, with our own scripts for the modes and their slopes", "known_error": "In our tests on 14 insulators without moments, half of 62 measured slopes, all under 10 cm⁻¹ per GPa, were met within 0.4, and nine in ten within 1.1."}, "notes": ["A Grüneisen parameter is −d ln ν/d ln V, and a slope is that times the frequency over the bulk modulus, both at zero pressure and 0 K.", "In our tests, two codes' Grüneisen parameters differed by up to 0.15 for lines above 170 cm⁻¹, and mostly by up to 0.4 for those from 90 to 150, and none under 90 was compared. For a line near 90 cm⁻¹ that pressure softens fast, they were −5.9 and −4.4.", "Polar modes are taken at their transverse frequencies.", "The remaining notes are on the crystal's structure and ground state.", "A real form can lie above another if it is made at high pressure or temperature. DFT can also misrank two forms, as r²SCAN puts rutile above anatase, and hcp Co above bcc.", "The gap in r²SCAN is typically 20 to 30% too narrow, by our tests."], "values": {"highest_mode_slope_cm-1_per_GPa": 5.2, "highest_mode_gruneisen_parameter": 0.78, "least_gruneisen_parameter_of_modes_from_50_cm-1": -0.4, "modes": [{"frequency_cm-1": 79, "symmetry": "Au", "allowed_in": "neither Raman nor infrared", "gruneisen_parameter": 3.2, "slope_cm-1_per_GPa": 2.1, "kinetic_energy_and_motion": "Ge 47%, O 29%, Mg 24%; shifts GeO₄ groups"}, {"frequency_cm-1": 118, "symmetry": "B3u", "allowed_in": "infrared", "gruneisen_parameter": 1.4, "slope_cm-1_per_GPa": 1.4, "kinetic_energy_and_motion": "Ge 49%, O 31%, Mg 20%; shifts GeO₄ groups"}, {"frequency_cm-1": 137, "symmetry": "B1g", "allowed_in": "Raman", "gruneisen_parameter": 1.8, "slope_cm-1_per_GPa": 2.1, "kinetic_energy_and_motion": "Ge 56%, O 28%, Mg 16%; shifts GeO₄ groups"}, {"frequency_cm-1": 146, "symmetry": "B3g", "allowed_in": "Raman", "gruneisen_parameter": 0.4, "slope_cm-1_per_GPa": 0.5, "kinetic_energy_and_motion": "Ge 49%, O 28%, Mg 24%; shifts GeO₄ groups"}, {"frequency_cm-1": 150, "symmetry": "Ag", "allowed_in": "Raman", "gruneisen_parameter": 0.3, "slope_cm-1_per_GPa": 0.3, "kinetic_energy_and_motion": "Ge 60%, O 28%; shifts GeO₄ groups"}, {"frequency_cm-1": 164, "symmetry": "B1u", "allowed_in": "infrared", "gruneisen_parameter": 1.2, "slope_cm-1_per_GPa": 1.6, "kinetic_energy_and_motion": "Ge 69%, O 24%; shifts GeO₄ groups"}, {"frequency_cm-1": 166, "symmetry": "B2g", "allowed_in": "Raman", "gruneisen_parameter": 0.9, "slope_cm-1_per_GPa": 1.2, "kinetic_energy_and_motion": "Ge 72%, O 23%; shifts GeO₄ groups"}, {"frequency_cm-1": 166, "symmetry": "Au", "allowed_in": "neither Raman nor infrared", "gruneisen_parameter": -0.4, "slope_cm-1_per_GPa": -0.5, "kinetic_energy_and_motion": "Mg 65%, O 21%"}, {"frequency_cm-1": 166, "symmetry": "Ag", "allowed_in": "Raman", "gruneisen_parameter": 1.2, "slope_cm-1_per_GPa": 1.6, "kinetic_energy_and_motion": "Ge 50%, O 30%, Mg 20%; shifts GeO₄ groups"}, {"frequency_cm-1": 179, "symmetry": "B2u", "allowed_in": "infrared", "gruneisen_parameter": 0.06, "slope_cm-1_per_GPa": 0.1, "kinetic_energy_and_motion": "Mg 74%, O 16%"}, {"frequency_cm-1": 205, "symmetry": "B2g", "allowed_in": "Raman", "gruneisen_parameter": 0.95, "slope_cm-1_per_GPa": 1.6, "kinetic_energy_and_motion": "Ge 57%, O 27%, Mg 16%; shifts GeO₄ groups"}, {"frequency_cm-1": 208, "symmetry": "B3g", "allowed_in": "Raman", "gruneisen_parameter": 1.75, "slope_cm-1_per_GPa": 3.0, "kinetic_energy_and_motion": "O 89%; turns GeO₄ groups"}, {"frequency_cm-1": 233, "symmetry": "B1u", "allowed_in": "infrared", "gruneisen_parameter": 0.91, "slope_cm-1_per_GPa": 1.8, "kinetic_energy_and_motion": "Mg 75%, O 18%"}, {"frequency_cm-1": 233, "symmetry": "Au", "allowed_in": "neither Raman nor infrared", "gruneisen_parameter": 0.8, "slope_cm-1_per_GPa": 1.5, "kinetic_energy_and_motion": "Mg 71%, O 27%"}, {"frequency_cm-1": 233, "symmetry": "B1g", "allowed_in": "Raman", "gruneisen_parameter": 1.96, "slope_cm-1_per_GPa": 3.8, "kinetic_energy_and_motion": "O 80%; turns GeO₄ groups"}, {"frequency_cm-1": 237, "symmetry": "B3u", "allowed_in": "infrared", "gruneisen_parameter": 0.78, "slope_cm-1_per_GPa": 1.5, "kinetic_energy_and_motion": "Mg 60%, Ge 32%"}, {"frequency_cm-1": 262, "symmetry": "B3u", "allowed_in": "infrared", "gruneisen_parameter": 2.07, "slope_cm-1_per_GPa": 4.5, "kinetic_energy_and_motion": "Mg 83%; stretches Mg–O"}, {"frequency_cm-1": 269, "symmetry": "B2u", "allowed_in": "infrared", "gruneisen_parameter": 1.25, "slope_cm-1_per_GPa": 2.8, "kinetic_energy_and_motion": "Mg 75%, Ge 16%"}, {"frequency_cm-1": 269, "symmetry": "Au", "allowed_in": "neither Raman nor infrared", "gruneisen_parameter": 1.94, "slope_cm-1_per_GPa": 4.3, "kinetic_energy_and_motion": "O 68%, Mg 26%; turns GeO₄ groups"}, {"frequency_cm-1": 277, "symmetry": "B2u", "allowed_in": "infrared", "gruneisen_parameter": 1.09, "slope_cm-1_per_GPa": 2.5, "kinetic_energy_and_motion": "Mg 82%, O 18%"}, {"frequency_cm-1": 278, "symmetry": "B2g", "allowed_in": "Raman", "gruneisen_parameter": 2.3, "slope_cm-1_per_GPa": 5.3, "kinetic_energy_and_motion": "Mg 48%, O 41%; stretches Mg–O"}, {"frequency_cm-1": 279, "symmetry": "Ag", "allowed_in": "Raman", "gruneisen_parameter": 1.67, "slope_cm-1_per_GPa": 3.8, "kinetic_energy_and_motion": "Mg 45%, O 30%, Ge 25%"}, {"frequency_cm-1": 279, "symmetry": "B3g", "allowed_in": "Raman", "gruneisen_parameter": 1.97, "slope_cm-1_per_GPa": 4.5, "kinetic_energy_and_motion": "Mg 69%, O 16%, Ge 15%; stretches Mg–O"}, {"frequency_cm-1": 281, "symmetry": "B1u", "allowed_in": "infrared", "gruneisen_parameter": 1.97, "slope_cm-1_per_GPa": 4.6, "kinetic_energy_and_motion": "Mg 82%"}, {"frequency_cm-1": 286, "symmetry": "B2u", "allowed_in": "infrared", "gruneisen_parameter": 2.24, "slope_cm-1_per_GPa": 5.3, "kinetic_energy_and_motion": "O 83%; turns GeO₄ groups"}, {"frequency_cm-1": 294, "symmetry": "B1u", "allowed_in": "infrared", "gruneisen_parameter": 1.0, "slope_cm-1_per_GPa": 2.4, "kinetic_energy_and_motion": "Mg 79%"}, {"frequency_cm-1": 297, "symmetry": "Ag", "allowed_in": "Raman", "gruneisen_parameter": 1.55, "slope_cm-1_per_GPa": 3.8, "kinetic_energy_and_motion": "Mg 50%, O 50%"}, {"frequency_cm-1": 309, "symmetry": "B1g", "allowed_in": "Raman", "gruneisen_parameter": 1.34, "slope_cm-1_per_GPa": 3.4, "kinetic_energy_and_motion": "Mg 49%, O 48%"}, {"frequency_cm-1": 323, "symmetry": "Au", "allowed_in": "neither Raman nor infrared", "gruneisen_parameter": 1.38, "slope_cm-1_per_GPa": 3.7, "kinetic_energy_and_motion": "Mg 65%, O 34%"}, {"frequency_cm-1": 329, "symmetry": "B2g", "allowed_in": "Raman", "gruneisen_parameter": 0.83, "slope_cm-1_per_GPa": 2.3, "kinetic_energy_and_motion": "Mg 62%, O 31%"}, {"frequency_cm-1": 342, "symmetry": "Ag", "allowed_in": "Raman", "gruneisen_parameter": 1.81, "slope_cm-1_per_GPa": 5.1, "kinetic_energy_and_motion": "O 52%, Mg 43%; stretches Mg–O"}, {"frequency_cm-1": 351, "symmetry": "B3g", "allowed_in": "Raman", "gruneisen_parameter": 1.06, "slope_cm-1_per_GPa": 3.1, "kinetic_energy_and_motion": "O 96%"}, {"frequency_cm-1": 352, "symmetry": "B2g", "allowed_in": "Raman", "gruneisen_parameter": 1.39, "slope_cm-1_per_GPa": 4.0, "kinetic_energy_and_motion": "O 92%; turns GeO₄ groups"}, {"frequency_cm-1": 355, "symmetry": "B3u", "allowed_in": "infrared", "gruneisen_parameter": 2.11, "slope_cm-1_per_GPa": 6.2, "kinetic_energy_and_motion": "Mg 56%, O 43%; stretches Mg–O"}, {"frequency_cm-1": 355, "symmetry": "Au", "allowed_in": "neither Raman nor infrared", "gruneisen_parameter": 1.38, "slope_cm-1_per_GPa": 4.0, "kinetic_energy_and_motion": "O 68%, Mg 28%; stretches Mg–O"}, {"frequency_cm-1": 357, "symmetry": "B1g", "allowed_in": "Raman", "gruneisen_parameter": 1.15, "slope_cm-1_per_GPa": 3.4, "kinetic_energy_and_motion": "O 87%"}, {"frequency_cm-1": 357, "symmetry": "B2u", "allowed_in": "infrared", "gruneisen_parameter": 0.65, "slope_cm-1_per_GPa": 1.9, "kinetic_energy_and_motion": "Mg 63%, O 22%"}, {"frequency_cm-1": 376, "symmetry": "B3u", "allowed_in": "infrared", "gruneisen_parameter": 0.94, "slope_cm-1_per_GPa": 2.9, "kinetic_energy_and_motion": "O 80%, Mg 16%"}, {"frequency_cm-1": 384, "symmetry": "B1u", "allowed_in": "infrared", "gruneisen_parameter": 1.79, "slope_cm-1_per_GPa": 5.7, "kinetic_energy_and_motion": "O 60%, Mg 35%; stretches Mg–O"}, {"frequency_cm-1": 388, "symmetry": "B3u", "allowed_in": "infrared", "gruneisen_parameter": 1.22, "slope_cm-1_per_GPa": 3.9, "kinetic_energy_and_motion": "Mg 59%, O 32%; stretches Mg–O"}, {"frequency_cm-1": 389, "symmetry": "B2u", "allowed_in": "infrared", "gruneisen_parameter": 1.81, "slope_cm-1_per_GPa": 5.8, "kinetic_energy_and_motion": "O 70%, Mg 30%; stretches Mg–O"}, {"frequency_cm-1": 390, "symmetry": "B1g", "allowed_in": "Raman", "gruneisen_parameter": 1.74, "slope_cm-1_per_GPa": 5.6, "kinetic_energy_and_motion": "O 90%; bends GeO₄ groups"}, {"frequency_cm-1": 390, "symmetry": "B1u", "allowed_in": "infrared", "gruneisen_parameter": 1.27, "slope_cm-1_per_GPa": 4.1, "kinetic_energy_and_motion": "Mg 50%, O 48%; stretches Mg–O"}, {"frequency_cm-1": 400, "symmetry": "Ag", "allowed_in": "Raman", "gruneisen_parameter": 2.08, "slope_cm-1_per_GPa": 6.9, "kinetic_energy_and_motion": "O 69%, Mg 27%; stretches Mg–O"}, {"frequency_cm-1": 403, "symmetry": "Au", "allowed_in": "neither Raman nor infrared", "gruneisen_parameter": 1.61, "slope_cm-1_per_GPa": 5.4, "kinetic_energy_and_motion": "Mg 81%; stretches Mg–O"}, {"frequency_cm-1": 415, "symmetry": "B1u", "allowed_in": "infrared", "gruneisen_parameter": 1.6, "slope_cm-1_per_GPa": 5.5, "kinetic_energy_and_motion": "O 62%, Mg 31%; stretches Mg–O"}, {"frequency_cm-1": 418, "symmetry": "B2g", "allowed_in": "Raman", "gruneisen_parameter": 1.66, "slope_cm-1_per_GPa": 5.7, "kinetic_energy_and_motion": "O 73%, Mg 26%; stretches Mg–O"}, {"frequency_cm-1": 419, "symmetry": "B3g", "allowed_in": "Raman", "gruneisen_parameter": 1.84, "slope_cm-1_per_GPa": 6.3, "kinetic_energy_and_motion": "O 95%; stretches Mg–O"}, {"frequency_cm-1": 428, "symmetry": "B3u", "allowed_in": "infrared", "gruneisen_parameter": 1.25, "slope_cm-1_per_GPa": 4.4, "kinetic_energy_and_motion": "Mg 59%, O 38%; stretches Mg–O"}, {"frequency_cm-1": 430, "symmetry": "Au", "allowed_in": "neither Raman nor infrared", "gruneisen_parameter": 1.44, "slope_cm-1_per_GPa": 5.1, "kinetic_energy_and_motion": "O 72%, Mg 24%; bends GeO₄ groups"}, {"frequency_cm-1": 441, "symmetry": "B2u", "allowed_in": "infrared", "gruneisen_parameter": 1.77, "slope_cm-1_per_GPa": 6.5, "kinetic_energy_and_motion": "O 77%, Mg 22%; stretches Mg–O"}, {"frequency_cm-1": 446, "symmetry": "B3u", "allowed_in": "infrared", "gruneisen_parameter": 1.43, "slope_cm-1_per_GPa": 5.3, "kinetic_energy_and_motion": "Mg 55%, O 45%; stretches Mg–O"}, {"frequency_cm-1": 450, "symmetry": "Ag", "allowed_in": "Raman", "gruneisen_parameter": 0.78, "slope_cm-1_per_GPa": 2.9, "kinetic_energy_and_motion": "O 91%; bends GeO₄ groups"}, {"frequency_cm-1": 455, "symmetry": "B2u", "allowed_in": "infrared", "gruneisen_parameter": 1.47, "slope_cm-1_per_GPa": 5.5, "kinetic_energy_and_motion": "O 86%; bends GeO₄ groups"}, {"frequency_cm-1": 456, "symmetry": "B1u", "allowed_in": "infrared", "gruneisen_parameter": 1.22, "slope_cm-1_per_GPa": 4.6, "kinetic_energy_and_motion": "O 69%, Mg 28%; stretches Mg–O"}, {"frequency_cm-1": 460, "symmetry": "Au", "allowed_in": "neither Raman nor infrared", "gruneisen_parameter": 1.44, "slope_cm-1_per_GPa": 5.5, "kinetic_energy_and_motion": "O 85%, Mg 15%; bends GeO₄ groups"}, {"frequency_cm-1": 479, "symmetry": "B3u", "allowed_in": "infrared", "gruneisen_parameter": 1.52, "slope_cm-1_per_GPa": 6.0, "kinetic_energy_and_motion": "O 66%, Mg 29%; stretches Mg–O"}, {"frequency_cm-1": 479, "symmetry": "B1u", "allowed_in": "infrared", "gruneisen_parameter": 1.08, "slope_cm-1_per_GPa": 4.3, "kinetic_energy_and_motion": "O 69%, Ge 21%; bends GeO₄ groups"}, {"frequency_cm-1": 496, "symmetry": "Ag", "allowed_in": "Raman", "gruneisen_parameter": 1.05, "slope_cm-1_per_GPa": 4.3, "kinetic_energy_and_motion": "O 80%, Ge 18%; bends GeO₄ groups"}, {"frequency_cm-1": 501, "symmetry": "B1u", "allowed_in": "infrared", "gruneisen_parameter": 1.07, "slope_cm-1_per_GPa": 4.4, "kinetic_energy_and_motion": "Mg 68%, O 30%; stretches Mg–O"}, {"frequency_cm-1": 501, "symmetry": "B3g", "allowed_in": "Raman", "gruneisen_parameter": 0.74, "slope_cm-1_per_GPa": 3.0, "kinetic_energy_and_motion": "O 92%; bends GeO₄ groups"}, {"frequency_cm-1": 502, "symmetry": "B2g", "allowed_in": "Raman", "gruneisen_parameter": 0.99, "slope_cm-1_per_GPa": 4.1, "kinetic_energy_and_motion": "O 83%; bends GeO₄ groups"}, {"frequency_cm-1": 515, "symmetry": "B1g", "allowed_in": "Raman", "gruneisen_parameter": 0.75, "slope_cm-1_per_GPa": 3.2, "kinetic_energy_and_motion": "O 86%; bends GeO₄ groups"}, {"frequency_cm-1": 519, "symmetry": "B3u", "allowed_in": "infrared", "gruneisen_parameter": 0.87, "slope_cm-1_per_GPa": 3.8, "kinetic_energy_and_motion": "O 47%, Mg 32%, Ge 21%; bends GeO₄ groups"}, {"frequency_cm-1": 540, "symmetry": "B2g", "allowed_in": "Raman", "gruneisen_parameter": 1.08, "slope_cm-1_per_GPa": 4.8, "kinetic_energy_and_motion": "O 62%, Mg 26%; bends GeO₄ groups"}, {"frequency_cm-1": 674, "symmetry": "Ag", "allowed_in": "Raman", "gruneisen_parameter": 0.6, "slope_cm-1_per_GPa": 3.4, "kinetic_energy_and_motion": "O 86%; stretches Ge–O antisymmetrically"}, {"frequency_cm-1": 682, "symmetry": "B2g", "allowed_in": "Raman", "gruneisen_parameter": 0.58, "slope_cm-1_per_GPa": 3.3, "kinetic_energy_and_motion": "O 85%; stretches Ge–O antisymmetrically"}, {"frequency_cm-1": 702, "symmetry": "B3u", "allowed_in": "infrared", "gruneisen_parameter": 0.57, "slope_cm-1_per_GPa": 3.3, "kinetic_energy_and_motion": "O 85%; stretches Ge–O antisymmetrically"}, {"frequency_cm-1": 702, "symmetry": "B3g", "allowed_in": "Raman", "gruneisen_parameter": 0.52, "slope_cm-1_per_GPa": 3.0, "kinetic_energy_and_motion": "O 83%, Ge 16%; stretches Ge–O antisymmetrically"}, {"frequency_cm-1": 702, "symmetry": "B2u", "allowed_in": "infrared", "gruneisen_parameter": 0.53, "slope_cm-1_per_GPa": 3.0, "kinetic_energy_and_motion": "O 84%, Ge 15%; stretches Ge–O antisymmetrically"}, {"frequency_cm-1": 723, "symmetry": "Au", "allowed_in": "neither Raman nor infrared", "gruneisen_parameter": 0.47, "slope_cm-1_per_GPa": 2.8, "kinetic_energy_and_motion": "O 81%, Ge 17%; stretches Ge–O antisymmetrically"}, {"frequency_cm-1": 724, "symmetry": "B1g", "allowed_in": "Raman", "gruneisen_parameter": 0.46, "slope_cm-1_per_GPa": 2.8, "kinetic_energy_and_motion": "O 80%, Ge 19%; stretches Ge–O antisymmetrically"}, {"frequency_cm-1": 755, "symmetry": "B1u", "allowed_in": "infrared", "gruneisen_parameter": 0.59, "slope_cm-1_per_GPa": 3.7, "kinetic_energy_and_motion": "O 97%; stretches Ge–O symmetrically"}, {"frequency_cm-1": 756, "symmetry": "Ag", "allowed_in": "Raman", "gruneisen_parameter": 0.55, "slope_cm-1_per_GPa": 3.5, "kinetic_energy_and_motion": "O 99%; stretches Ge–O symmetrically"}, {"frequency_cm-1": 763, "symmetry": "B3u", "allowed_in": "infrared", "gruneisen_parameter": 0.62, "slope_cm-1_per_GPa": 3.9, "kinetic_energy_and_motion": "O 97%; stretches Ge–O symmetrically"}, {"frequency_cm-1": 767, "symmetry": "B2g", "allowed_in": "Raman", "gruneisen_parameter": 0.64, "slope_cm-1_per_GPa": 4.1, "kinetic_energy_and_motion": "O 98%; stretches Ge–O symmetrically"}, {"frequency_cm-1": 776, "symmetry": "B1u", "allowed_in": "infrared", "gruneisen_parameter": 0.56, "slope_cm-1_per_GPa": 3.6, "kinetic_energy_and_motion": "O 80%, Ge 16%; stretches Ge–O antisymmetrically"}, {"frequency_cm-1": 794, "symmetry": "Ag", "allowed_in": "Raman", "gruneisen_parameter": 0.86, "slope_cm-1_per_GPa": 5.6, "kinetic_energy_and_motion": "O 85%; stretches Ge–O antisymmetrically"}, {"frequency_cm-1": 795, "symmetry": "B1u", "allowed_in": "infrared", "gruneisen_parameter": 0.83, "slope_cm-1_per_GPa": 5.5, "kinetic_energy_and_motion": "O 83%, Ge 16%; stretches Ge–O antisymmetrically"}, {"frequency_cm-1": 797, "symmetry": "B3u", "allowed_in": "infrared", "gruneisen_parameter": 0.81, "slope_cm-1_per_GPa": 5.3, "kinetic_energy_and_motion": "O 83%, Ge 17%; stretches Ge–O antisymmetrically"}, {"frequency_cm-1": 802, "symmetry": "B2g", "allowed_in": "Raman", "gruneisen_parameter": 0.78, "slope_cm-1_per_GPa": 5.2, "kinetic_energy_and_motion": "O 84%, Ge 15%; stretches Ge–O antisymmetrically"}], "bulk_modulus_GPa": 121, "percent_change_of_axes_for_1_percent_of_volume": {"a": 0.43, "b": 0.36, "c": 0.21}}, "measured": ["Measured: bulk modulus 122.6 GPa (olivine, 298 K)."], "structure": {"cell": {"a": 10.292, "b": 6.023, "c": 4.913}, "sites": [["Mg", "4a", 0, 0, 0], ["Mg", "4c", 0.2243, 0.25, 0.4928], ["Ge", "4c", 0.4053, 0.25, 0.9356], ["O", "4c", 0.06, 0.25, 0.7292], ["O", "4c", 0.4082, 0.25, 0.2883], ["O", "8d", 0.1647, 0.521, 0.2661]], "relaxed_in": "r²SCAN", "starting_structure": "a calculated one from the Materials Project"}, "ground_state": {"method": "r²SCAN", "program": "dft", "energy_above_hull_meV_per_atom": 18, "magnetic_order": "none"}, "notes_on_the_results": {"notes": ["A separate calculation of its harmonic spectrum, by frozen waves, found no imaginary mode at its own wavevectors.", "The remaining notes are on the crystal's structure and ground state.", "The crystal lies 18 meV per atom above another structure of this formula, a measured one (COD 9010486) in space group Fd-3m."]}, "run_times": {"this_property": ["r²SCAN relaxation in a fixed cell, 6 runs (28 atoms, 120 k-points): from 12 s (2 steps) to 21 s (4 steps) on 16 vCPUs, summing to 1.7 min.", "r²SCAN DFPT Γ-point phonons with their ground state, 3 runs (28 atoms, 36 k-points): 50 to 64 s each on 16 vCPUs (AMD EPYC), summing to 2.9 min.", "Together these used 74 vCPU-minutes."]}}